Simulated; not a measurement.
{"material": "amorphous Ga₁O₁.₂₉N₀.₁₄ on 4H-SiC", "family": "amorphous insulators on GaN and silicon carbide", "design": {"channel": "4H-SiC", "host": "Ga", "guest": null, "share": 0.3, "nitrogen": 0.1}, "what": "one cell of amorphous Ga₁O₁.₂₉N₀.₁₄", "formula": "Ga51N7O66", "method": "Quenched from the melt with the learned potential PET-MAD, which also gave the vibrations, and relaxed with its cell in r²SCAN (our DFT code). The gap with vibrations is from one snapshot, so its difference from the gap at rest is noisy. A gap is at Γ. It passes over one filled level for every 20 anions, and up to as many empty ones that are spread over fewer than ten atoms. The optical permittivity is from r²SCAN in VASP.", "check_against_measurements": {"summary": "Barriers for holes were compared with 18 photoemission values from three groups, mostly of simple oxides on GaN. A change of insulator within one group's values was 0.63 eV off, against 1.03 eV for predicting no change, but among the metal oxides alone it was hardly better than predicting no change. Barriers for electrons failed the same check (1.6 eV off, no better than no change), and oxynitrides, the interface's own dipole and the other properties are unchecked.", "properties": {"barrier for holes": {"bar": "missed, with an error in a change of 0.63 eV, where 0.5 was allowed and predicting no change gives 1.03", "least_change_taken_as_resolved": "0.65 eV"}}, "failed": {"barrier for electrons": "an error in a change of 1.63 eV, against a bar of 0.50 and 1.60 for predicting no change"}}, "known_limit": "Against 12 measured cases on GaN and SiC, ten of this method's conduction edges were within about 0.8 eV, as often high as low. MgO's was about 3 eV too low, and that of an oxide of Al and Ti 1.5 eV too high. So a change in the barrier for electrons between insulators was no better than predicting none.", "caveats": ["By our own rule, a cell is partly crystallised if its cations' strongest Bragg peak is over half a perfect crystal's. Glassy ones have 0.15 to 0.4 of it, and some lie between.", "The hybrid's gaps of these glasses can miss those of real films by about 2 eV either way. Silica's is 9.9 eV against a measured 8.9 (Afanas'ev and Stesmans, 2000), and MgO's barriers on GaN are 2.3 eV for holes and 0.1 for electrons, against a measured 1.2 and 2.8 (Supardan and colleagues, 2019)."], "quench_ps": 14.7, "partly_crystallised": false, "density_g_cm3": 5.04, "optical_permittivity_zz": 3.649, "gap_ev": {"r2scan": 2.362, "hse06": 3.371, "dielectric_dependent_pbe0": 4.319, "dielectric_dependent_pbe0_with_vibrations": 4.271}, "cations": {"Ga": {"anions_around": 4.373, "median_bond_angstrom": 1.886}}, "largest_force_left_ev_angstrom": 0.02, "structure_from_learned_potential": {"lattice_angstrom": [[11.56, 0.0, 0.0], [0.0, 11.56, 0.0], [0.0, 0.0, 11.56]], "sites_fractional": [["Ga", 0.9861, 0.536, 0.5071], ["Ga", 0.5138, 0.765, 0.7781], ["O", 0.5425, 0.6224, 0.8465], ["Ga", 0.2564, 0.1808, 0.7483], ["N", 0.9434, 0.5707, 0.659], ["O", 0.2696, 0.0389, 0.2215], ["O", 0.5954, 0.5404, 0.4874], ["Ga", 0.8347, 0.8574, 0.1261], ["Ga", 0.1898, 0.149, 0.3112], ["O", 0.7439, 0.5026, 0.2618], ["Ga", 0.1868, 0.5317, 0.9455], ["O", 0.4069, 0.2505, 0.9288], ["Ga", 0.6365, 0.4884, 0.8467], ["O", 0.9591, 0.2442, 0.0687], ["N", 0.5719, 0.6332, 0.1125], ["O", 0.1928, 0.8875, 0.0249], ["Ga", 0.4094, 0.392, 0.8522], ["Ga", 0.2215, 0.8822, 0.7662], ["O", 0.7504, 0.5252, 0.9868], ["Ga", 0.0112, 0.3394, 0.1824], ["O", 0.6814, 0.1144, 0.6851], ["O", 0.1569, 0.5553, 0.7859], ["O", 0.5407, 0.9385, 0.2692], ["O", 0.1262, 0.9233, 0.636], ["Ga", 0.768, 0.0563, 0.5684], ["Ga", 0.3043, 0.3543, 0.2818], ["O", 0.8269, 0.6969, 0.1333], ["O", 0.97, 0.6486, 0.9227], ["Ga", 0.2931, 0.7714, 0.071], ["O", 0.6706, 0.3204, 0.107], ["O", 0.4384, 0.1459, 0.7086], ["Ga", 0.9677, 0.8908, 0.6199], ["Ga", 0.7502, 0.5362, 0.4187], ["Ga", 0.2687, 0.5632, 0.4544], ["O", 0.9504, 0.8649, 0.4654], ["Ga", 0.499, 0.446, 0.575], ["O", 0.3578, 0.5188, 0.5897], ["O", 0.7114, 0.9313, 0.4853], ["Ga", 0.0366, 0.2655, 0.9216], ["Ga", 0.2208, 0.467, 0.6702], ["O", 0.0312, 0.0415, 0.1736], ["O", 0.7866, 0.0865, 0.1322], ["O", 0.3045, 0.938, 0.4486], ["Ga", 0.7901, 0.6717, 0.6756], ["O", 0.653, 0.2488, 0.855], ["Ga", 0.4629, 0.6111, 0.9868], ["O", 0.8896, 0.2876, 0.2853], ["Ga", 0.2791, 0.2724, 0.0326], ["O", 0.173, 0.6641, 0.0381], ["O", 0.6575, 0.7468, 0.3421], ["N", 0.983, 0.4886, 0.1321], ["O", 0.5303, 0.916, 0.8413], ["Ga", 0.8818, 0.4314, 0.7287], ["Ga", 0.8884, 0.2827, 0.4448], ["O", 0.9475, 0.4028, 0.8743], ["Ga", 0.5518, 0.7751, 0.216], ["O", 0.4858, 0.802, 0.4742], ["O", 0.161, 0.3746, 0.9767], ["O", 0.1166, 0.7872, 0.8281], ["Ga", 0.9177, 0.51, 0.9878], ["Ga", 0.7075, 0.6804, 0.0225], ["Ga", 0.8054, 0.8143, 0.4071], ["O", 0.1485, 0.292, 0.2508], ["Ga", 0.6044, 0.7019, 0.5065], ["O", 0.2744, 0.0292, 0.8124], ["Ga", 0.5588, 0.9361, 0.4257], ["Ga", 0.0181, 0.9324, 0.3121], ["O", 0.7719, 0.68, 0.5081], ["O", 0.8546, 0.274, 0.7058], ["O", 0.4039, 0.7564, 0.9637], ["O", 0.24, 0.7117, 0.4804], ["O", 0.1323, 0.8346, 0.268], ["O", 0.0925, 0.0559, 0.3989], ["O", 0.1408, 0.4856, 0.527], ["N", 0.5246, 0.2902, 0.5366], ["O", 0.1002, 0.2196, 0.7694], ["O", 0.7456, 0.5203, 0.7406], ["O", 0.7659, 0.1815, 0.4684], ["O", 0.8479, 0.4309, 0.4921], ["O", 0.7129, 0.7825, 0.906], ["Ga", 0.6311, 0.9536, 0.9552], ["Ga", 0.6112, 0.2023, 0.4282], ["O", 0.5666, 0.0876, 0.0363], ["Ga", 0.9873, 0.1926, 0.661], ["Ga", 0.3943, 0.1823, 0.52], ["Ga", 0.5641, 0.2508, 0.9942], ["O", 0.3729, 0.3154, 0.1484], ["O", 0.9269, 0.1386, 0.8915], ["O", 0.3158, 0.2255, 0.3837], ["Ga", 0.9271, 0.077, 0.0467], ["Ga", 0.8461, 0.8681, 0.865], ["O", 0.2944, 0.3429, 0.7419], ["O", 0.5295, 0.4033, 0.7366], ["O", 0.6689, 0.8841, 0.1032], ["O", 0.5466, 0.428, 0.9664], ["O", 0.3452, 0.5123, 0.9369], ["O", 0.9129, 0.0455, 0.6368], ["O", 0.9315, 0.6091, 0.3748], ["O", 0.2543, 0.1395, 0.5885], ["O", 0.3304, 0.4965, 0.3316], ["Ga", 0.4244, 0.9953, 0.7574], ["Ga", 0.6279, 0.0394, 0.1784], ["O", 0.8635, 0.8927, 0.2756], ["O", 0.6367, 0.1725, 0.2761], ["Ga", 0.3421, 0.8071, 0.5445], ["N", 0.3718, 0.8407, 0.7007], ["Ga", 0.0237, 0.6635, 0.7686], ["O", 0.0193, 0.2525, 0.5206], ["Ga", 0.1706, 0.0265, 0.0938], ["Ga", 0.8932, 0.5777, 0.2253], ["Ga", 0.7703, 0.2327, 0.1962], ["Ga", 0.5745, 0.2353, 0.7021], ["N", 0.8946, 0.7941, 0.7275], ["O", 0.1769, 0.1549, 0.0021], ["O", 0.3758, 0.7903, 0.2106], ["O", 0.5148, 0.0774, 0.4772], ["O", 0.6277, 0.7339, 0.6645], ["Ga", 0.7829, 0.1561, 0.817], ["N", 0.936, 0.8958, 0.0034], ["Ga", 0.0638, 0.7831, 0.9856], ["O", 0.7562, 0.0036, 0.8739], ["Ga", 0.2764, 0.8876, 0.296], ["Ga", 0.1832, 0.0148, 0.5214], ["Ga", 0.6497, 0.4792, 0.1241]]}, "structure_after_r2scan": {"lattice_angstrom": [[11.682, 0.175, -0.27], [0.175, 11.263, 0.028], [-0.27, 0.028, 11.803]], "sites_fractional": [["Ga", 0.9665, 0.5484, 0.5075], ["Ga", 0.5267, 0.7712, 0.7737], ["O", 0.5342, 0.6268, 0.8441], ["Ga", 0.2456, 0.1878, 0.7417], ["N", 0.938, 0.5695, 0.662], ["O", 0.2655, 0.0207, 0.238], ["O", 0.5902, 0.5398, 0.5022], ["Ga", 0.8439, 0.8604, 0.133], ["Ga", 0.1957, 0.1404, 0.3198], ["O", 0.7418, 0.4931, 0.2528], ["Ga", 0.1908, 0.5314, 0.939], ["O", 0.4091, 0.2501, 0.9273], ["Ga", 0.6373, 0.4953, 0.8458], ["O", 0.9634, 0.2408, 0.0646], ["N", 0.5689, 0.6312, 0.1044], ["O", 0.1888, 0.886, 0.0366], ["Ga", 0.4119, 0.3915, 0.8455], ["Ga", 0.2271, 0.8818, 0.7748], ["O", 0.7495, 0.5305, 0.9881], ["Ga", 0.0061, 0.3306, 0.1852], ["O", 0.6899, 0.1112, 0.6753], ["O", 0.1563, 0.5605, 0.782], ["O", 0.5603, 0.9127, 0.2608], ["O", 0.1297, 0.9293, 0.6471], ["Ga", 0.7715, 0.0587, 0.5573], ["Ga", 0.2958, 0.3497, 0.2781], ["O", 0.8232, 0.6979, 0.1386], ["O", 0.9766, 0.6468, 0.9241], ["Ga", 0.2912, 0.7668, 0.0815], ["O", 0.6726, 0.3119, 0.1031], ["O", 0.4456, 0.1428, 0.6923], ["Ga", 0.9734, 0.8952, 0.6342], ["Ga", 0.7152, 0.546, 0.3991], ["Ga", 0.2596, 0.5688, 0.448], ["O", 0.9726, 0.8592, 0.4847], ["Ga", 0.4906, 0.447, 0.5764], ["O", 0.3482, 0.5243, 0.5849], ["O", 0.7274, 0.929, 0.4714], ["Ga", 0.0398, 0.2623, 0.9251], ["Ga", 0.2166, 0.4779, 0.664], ["O", 0.0312, 0.0393, 0.1738], ["O", 0.7917, 0.0775, 0.1312], ["O", 0.2964, 0.949, 0.4584], ["Ga", 0.7916, 0.6754, 0.6772], ["O", 0.6518, 0.2369, 0.8487], ["Ga", 0.4579, 0.6194, 0.9788], ["O", 0.8911, 0.274, 0.2839], ["Ga", 0.2856, 0.2691, 0.0281], ["O", 0.1773, 0.6567, 0.0402], ["O", 0.6312, 0.6935, 0.3466], ["N", 0.9775, 0.4868, 0.1425], ["O", 0.5325, 0.9204, 0.8423], ["Ga", 0.8809, 0.4356, 0.7395], ["Ga", 0.8817, 0.2927, 0.4389], ["O", 0.9461, 0.4045, 0.883], ["Ga", 0.5328, 0.7429, 0.2263], ["O", 0.4963, 0.8212, 0.4832], ["O", 0.1652, 0.3736, 0.9704], ["O", 0.1185, 0.7932, 0.8341], ["Ga", 0.9171, 0.5137, 0.9957], ["Ga", 0.7004, 0.6949, 0.03], ["Ga", 0.8455, 0.7965, 0.4174], ["O", 0.1457, 0.284, 0.2532], ["Ga", 0.6052, 0.7052, 0.5132], ["O", 0.2795, 0.0372, 0.8115], ["Ga", 0.5747, 0.9379, 0.4136], ["Ga", 0.0219, 0.9395, 0.3079], ["O", 0.7699, 0.686, 0.5113], ["O", 0.8488, 0.2791, 0.7086], ["O", 0.3936, 0.7674, 0.9734], ["O", 0.2781, 0.7271, 0.4475], ["O", 0.1231, 0.8221, 0.276], ["O", 0.0856, 0.0624, 0.4013], ["O", 0.1303, 0.5169, 0.5254], ["N", 0.5209, 0.2904, 0.5331], ["O", 0.0947, 0.225, 0.7704], ["O", 0.7447, 0.5258, 0.7468], ["O", 0.7605, 0.1948, 0.4666], ["O", 0.8388, 0.4495, 0.4657], ["O", 0.7149, 0.7732, 0.8974], ["Ga", 0.6383, 0.9608, 0.9499], ["Ga", 0.6041, 0.2068, 0.4208], ["O", 0.5696, 0.086, 0.0341], ["Ga", 0.9812, 0.2026, 0.6605], ["Ga", 0.3951, 0.1758, 0.5231], ["Ga", 0.5709, 0.2481, 0.9851], ["O", 0.3678, 0.3124, 0.1517], ["O", 0.9314, 0.1341, 0.8891], ["O", 0.3168, 0.2234, 0.3869], ["Ga", 0.9273, 0.0742, 0.0429], ["Ga", 0.8458, 0.8604, 0.871], ["O", 0.292, 0.3473, 0.7364], ["O", 0.5268, 0.4048, 0.7337], ["O", 0.6828, 0.8816, 0.0875], ["O", 0.5529, 0.4242, 0.9566], ["O", 0.3478, 0.5137, 0.9287], ["O", 0.9159, 0.053, 0.6313], ["O", 0.926, 0.641, 0.3729], ["O", 0.2489, 0.1473, 0.5878], ["O", 0.3135, 0.4954, 0.3295], ["Ga", 0.4229, 0.9997, 0.7572], ["Ga", 0.6317, 0.0251, 0.1727], ["O", 0.8706, 0.8881, 0.2849], ["O", 0.6394, 0.1585, 0.2751], ["Ga", 0.3551, 0.8212, 0.5485], ["N", 0.3741, 0.84, 0.7045], ["Ga", 0.0209, 0.6661, 0.7723], ["O", 0.0094, 0.2729, 0.5277], ["Ga", 0.1729, 0.0268, 0.1066], ["Ga", 0.8869, 0.5763, 0.2322], ["Ga", 0.7666, 0.2217, 0.2011], ["Ga", 0.5792, 0.2326, 0.6938], ["N", 0.8969, 0.7973, 0.7331], ["O", 0.181, 0.1511, 0.0081], ["O", 0.3696, 0.7727, 0.2237], ["O", 0.5172, 0.0774, 0.4622], ["O", 0.6333, 0.7396, 0.6666], ["Ga", 0.788, 0.1534, 0.8097], ["N", 0.9358, 0.8916, 0.0087], ["Ga", 0.0672, 0.7834, 0.9879], ["O", 0.7596, 0.0031, 0.8713], ["Ga", 0.2673, 0.8545, 0.3219], ["Ga", 0.1727, 0.0192, 0.5286], ["Ga", 0.6548, 0.4758, 0.1108]]}, "run_times": ["r²SCAN and HSE06 on the channel's crystal in our DFT code (8 atoms): 8 s on 16 vCPUs (Intel Xeon).", "melt, quench and vibrations of the glass with PET-MAD, 6 runs (124 atoms): 2,705 to 3,780 s each on 4 vCPUs (AMD EPYC).", "r²SCAN relaxation of the glass in our DFT code, 6 runs (124 atoms): 162 to 2,187 s each on 16 vCPUs (AMD EPYC, Intel Xeon).", "levels of the glass in our DFT code, once with HSE06 and twice with dielectric-dependent PBE0, 6 runs (124 atoms): 413 to 1,172 s each on 16 vCPUs (AMD EPYC, Intel Xeon).", "melt and quench of the insulator on the channel with PET-MAD, 10 runs (296 atoms): 1,343 to 1,649 s each on 16 vCPUs (AMD EPYC).", "r²SCAN relaxation of the stack in our DFT code, 10 runs (392 atoms): 170 to 544 s each on 16 vCPUs (Intel Xeon)."]}